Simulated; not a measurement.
{"formula": "Na3ScSb2S6", "space_group": "C2/m", "property": "effective masses", "method": {"name": "r²SCAN without spin–orbit coupling or phonons, as the bare bands' conductivity masses, averaged over each edge's carriers at 300 K", "program": "The DFT code and BoltzTraP2 26.3.1", "known_error": "In our tests against HSE06 with spin–orbit coupling, r²SCAN's mean masses were 8% off for the electrons of 12 semiconductors and 13% off for the holes of nine, which were mostly too light."}, "notes": ["A carrier's mass is the harmonic mean over directions.", "The distance to the next band is the least at one k-point, among the states within 0.1 eV of the edge.", "Spin–orbit coupling on its heavy atoms can change the masses markedly.", "Coordinates of k are in the reciprocal axes of the conventional cell.", "The remaining notes are on the crystal's structure and ground state.", "The gap in r²SCAN is typically 20 to 30% too narrow, by our tests."], "values": {"electron_mass_mₑ": 0.61, "electron_masses_by_direction_mₑ": {"along b": 0.41, "along a": 0.41, "normal to the ab plane": 19}, "electron_density_of_states_mass_mₑ": 1.4, "effective_density_of_conduction_states_at_300_K_per_cm3": 4.2e+19, "conduction_bottom_at": "near k = (0, 0, 0.16)", "distance_to_the_next_conduction_band_eV": 0.59, "hole_mass_mₑ": 0.5, "hole_masses_by_direction_mₑ": {"at 2° from a": 0.25, "along b": 0.63, "at 2° from the normal to the ab plane": 2.3}, "hole_density_of_states_mass_mₑ": 0.97, "effective_density_of_valence_states_at_300_K_per_cm3": 2.4e+19, "valence_top_at": "zone-boundary point k = (0, 1, 0)", "distance_to_the_next_valence_band_eV": 0.8}, "structure": {"cell": {"a": 6.78, "b": 11.752, "c": 6.981, "beta": 108.95}, "sites": [["Na", "2a", 0, 0, 0], ["Na", "4g", 0, 0.3286, 0], ["Sc", "2d", 0, 0.5, 0.5], ["Sb", "4h", 0, 0.1659, 0.5], ["S", "4i", 0.256, 0, 0.7251], ["S", "8j", 0.2348, 0.3406, 0.7252]], "relaxed_in": "r²SCAN", "starting_structure": "a calculated one from the Alexandria database"}, "ground_state": {"method": "r²SCAN", "program": "dft", "energy_above_hull_meV_per_atom": 41, "magnetic_order": "none"}, "run_times": {"this_property": ["r²SCAN single point with band energies, 5 runs (12 atoms, 36 k-points): from 8 s (bands at 68 k-points) to 19 s (bands at 320 k-points) on 16 vCPUs (Intel Xeon), summing to 70 s.", "r²SCAN single point with band energies (12 atoms, 36 k-points, bands at 1 k-point): 12 s on 4 vCPUs (Intel Xeon).", "BoltzTraP2, band interpolation and Boltzmann transport (12 atoms, 4 bands, 583 irreducible k-points): 4 s on 4 vCPUs (AMD EPYC).", "Together these used 20 vCPU-minutes."]}}